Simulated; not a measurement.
{"formula": "YMgNi", "space_group": "C2/m", "property": "plasma frequency and Fermi velocity", "method": {"name": "r²SCAN", "program": "The DFT code and BoltzTraP2 26.3.1", "known_error": "In our tests on 28 metals, its plasma frequencies missed the measured ones by 13% in the median and were mostly too high, most of all in the magnets Fe and FeSn, at 1.7 and 2.6 times the measured."}, "notes": ["BoltzTraP2 interpolated the bands from 1224 irreducible k-points. The sums over the Fermi surface are at 300 K, without spin–orbit coupling. The plasma frequency is Drude's, unscreened. All electrons are taken to have one mean free path λ, which isn't calculated. Correlations that make electrons heavier are left out."], "structure": {"cell": {"a": 10.072, "b": 3.936, "c": 7.346, "beta": 122.19}, "sites": [["Y", "4i", 0.0735, 0, 0.3375], ["Mg", "4i", 0.316, 0, 0.9194], ["Ni", "4i", 0.369, 0, 0.3397]], "relaxed_in": "r²SCAN", "starting_structure": "a calculated one from the Open Quantum Materials Database"}, "values": {"plasma_frequency_eV": 3.78, "rms_fermi_velocity_1e5_m_per_s": 4.06, "resistivity_times_mean_free_path_1e-16_ohm_m2": 14.9, "lowest_plasma_frequency_eV": 3.06, "highest_plasma_frequency_eV": 4.27, "resistivity_times_mean_free_path_along_best_axis_1e-16_ohm_m2": 11.9, "resistivity_times_mean_free_path_along_worst_axis_1e-16_ohm_m2": 23.3}, "ground_state": {"method": "r²SCAN", "program": "dft", "energy_above_hull_meV_per_atom": 15, "magnetic_order": "none"}, "notes_on_the_results": {"notes": ["The plasma frequency is 4.27 eV along b, 3.91 at 7° from the normal to the ab plane and 3.06 at 7° from a, with a root mean square of 3.78. On their own k-mesh, these sums have 0.68 states per eV and atom at the Fermi level.", "The resistivity times λ is 11.9 × 10⁻¹⁶ Ω m² along b, 13.5 at 3° from the normal to the ab plane and 23.3 at 3° from a, with a harmonic mean of 14.9.", "The remaining notes are on the crystal's structure and ground state.", "The crystal lies 15 meV per atom above another structure of this formula, one built by analogy in space group Cmcm."]}, "run_times": {"this_property": ["r²SCAN single point with band energies, 5 runs (6 atoms, 400 k-points): from 9 s (bands at 186 k-points) to 18 s (bands at 1,224 k-points) on 16 vCPUs (AMD EPYC), summing to 56 s.", "BoltzTraP2, band interpolation and Boltzmann transport, 3 runs (6 atoms, 4 bands): from 4 s (186 irreducible k-points) to 9 s (1,224 irreducible k-points) on 4 vCPUs (AMD EPYC), summing to 18 s.", "Together these used 16 vCPU-minutes."]}}